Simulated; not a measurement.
{"formula": "Ag2Au3Zn2", "space_group": "C2/m", "property": "orbital make-up of the electronic states", "method": {"name": "r²SCAN, with Löwdin's projections of the states", "program": "our DFT code", "known_error": "In our tests on 61 crystals, our DFT code and VASP agreed within 0.05 eV on a centre and 1 point on a share nine times in ten, but another choice of orbitals often changes a share by 10 to 60% of itself, and typically moves a centre by 0.1 eV, or by 0.3 for an early metal's d and 0.7 for a metal's p."}, "notes": ["Our DFT code projects the states on free atoms' orbitals, made orthogonal by Löwdin's method, and our own script averages over energy, so counts and shares are approximate.", "A shell's centre is the mean energy of the middle 80% of its filled states, over all its element's atoms, and its marks are the means around their 10% and 90% points. Its count includes its share of the bonds, so a formally empty shell has one too.", "In our tests against measurement (in arXiv:1505.05245 and arXiv:2007.11150), r²SCAN put the d states of Zn and Cd 1.6 to 3.2 eV too high.", "Energies are from the Fermi level, and states are counted down to −12 eV, or −17 for Zn 3d. A shell may have gaps between its marks, so its centre is a mean and needn't be a level. Weight in a distant band can pull a mark far out, and the centre too.", "Densities of states are of both spins, and are converged to about 5%, except beside narrow peaks and in dips. Those at the Fermi level are averaged over about 0.1 eV, so beside a steep edge they take in its tail.", "These states are calculated without spin–orbit coupling, which would split Au 5d."], "caution": "Some of these results are doubtful; see the notes after them.", "structure": {"cell": {"a": 8.929, "b": 4.052, "c": 6.482, "beta": 100.13}, "sites": [["Ag", "4i", 0.4189, 0, 0.2669], ["Au", "2a", 0, 0, 0], ["Au", "4i", 0.1415, 0, 0.4307], ["Zn", "4i", 0.2905, 0, 0.8411]], "relaxed_in": "r²SCAN", "starting_structure": "a calculated one from the Alexandria database"}, "values": {"filled_shells": {"Ag 4d": {"electrons_per_atom": 9.9, "centre_eV": -5.02, "lower_mark_eV": -6.6, "upper_mark_eV": -3.5}, "Au 5d": {"electrons_per_atom": 9.8, "centre_eV": -4.73, "lower_mark_eV": -6.6, "upper_mark_eV": -3.0}, "Zn 3d": {"electrons_per_atom": 10.0, "centre_eV": -7.76, "lower_mark_eV": -8.0, "upper_mark_eV": -6.9}}, "states_at_the_fermi_level_per_eV_per_atom": 0.24, "mean_states_per_eV_per_atom_in_ranges_from_the_fermi_level": {"−1.5 to 0 eV": 0.27, "−0.3 to 0 eV": 0.25, "0 to 0.3 eV": 0.24, "0 to 1.5 eV": 0.25}, "shares_at_the_fermi_level_percent": {"Au 5d": 11, "Ag 4d": 5, "Zn 3d": 1, "the rest": 84}, "states_at_the_fermi_level_per_eV_per_atom_of_its_element": {"Ag 4d": 0.039, "Au 5d": 0.06, "Zn 3d": 0.005}}, "ground_state": {"method": "r²SCAN", "program": "our DFT code", "energy_above_hull_meV_per_atom": 43, "magnetic_order": "none"}, "notes_on_the_results": {"notes": ["Within 1.5 eV of the Fermi level the density of states, per eV and atom and averaged over about 0.1 eV, is highest (0.30) at the lower end of that range. Within 1.5 eV of the Fermi level it is lowest (0.24) at +1.15 eV.", "The rest of the states lies in shells that aren't named, such as most elements' outer s, or in no orbital, as between the atoms. At the Fermi level it is so large that the named shells are a poor description. Most metals' empty p shells aren't projected on, so their neighbours' counts and shares take in part of that weight."]}, "run_times": {"this_property": ["Our DFT code, r²SCAN single point with density of states (7 atoms, 600 k-points, 3,564-point k-mesh for the density of states): 37 s on 16 vCPUs (AMD EPYC)."]}}